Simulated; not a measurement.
{"formula": "SrIrSn2", "space_group": "Cmcm", "property": "electric field gradients and quadrupole couplings", "method": {"name": "r²SCAN", "program": "dft", "known_error": "These runs use's own PAW data, which differ from the ground state's."}, "notes": ["The gradients are for atoms at rest. Vzz is the tensor's principal value of largest size. A coupling is the size of eQVzz/h, for the isotope's tabulated quadrupole moment Q (Stone, IAEA, INDC(NDS)-0833, 2021).", "Spin–orbit coupling is left out, which can move the gradients at and beside Ir and Sn. In our tests it moved some heavy elements' by next to nothing, and Bi's in Bi₂Se₃ by over half."], "caution": "Some of these results are doubtful; see the notes after them.", "values": {"sites": {"Sr": {"Vzz_1e21_V_per_m2": -6.94, "asymmetry": 0.79, "isotope": "87Sr", "quadrupole_coupling_size_MHz": 51.2, "highest_NQR_line_MHz": 8.09}, "Ir": {"Vzz_1e21_V_per_m2": -9.77, "asymmetry": 0.16, "Vzz_axis": "along a", "isotope": "191Ir", "quadrupole_coupling_size_MHz": 193, "highest_NQR_line_MHz": 96.8}, "Sn": {"Vzz_1e21_V_per_m2": 14.3, "asymmetry": 0.3}}}, "structure": {"cell": {"a": 4.369, "b": 11.645, "c": 7.658}, "sites": [["Sr", "4c", 0, 0.0599, 0.25], ["Ir", "4c", 0, 0.7849, 0.25], ["Sn", "8f", 0, 0.344, 0.0501]], "relaxed_in": "r²SCAN", "starting_structure": "a calculated one from the Alexandria database"}, "ground_state": {"method": "r²SCAN", "program": "dft", "energy_above_hull_meV_per_atom": 0, "magnetic_order": "none"}, "notes_on_the_results": {"notes": ["By Löwdin's projections in the DFT code, Ir's d orbitals hold 8.22 electrons, and dxy + dx²−y² − (dxz + dyz)/2 − dz² is −0.04, with z along the axis of Vzz. These counts move charge from anions to cations, so they compare only between sites with like neighbours, and to about 0.03 electron. A positive imbalance makes Vzz more positive, but uneven p orbitals, which aren't counted, often outweigh it.", "The gradient at Ir is less sure than the known error says.", "At Sr and Sn, a coarser mesh of k-points may change the gradient by up to a quarter, or by 0.04 × 10²¹ V/m² where it is small."]}, "run_times": {"this_property": ["r²SCAN single point with electric field gradients (8 atoms, 2,058 k-points): 2.0 min on 4 vCPUs (Intel Xeon).", "r²SCAN single point with electric field gradients on a coarser k-mesh as a check (8 atoms, 960 k-points): 83 s on 4 vCPUs (Intel Xeon).", "r²SCAN single point (8 atoms, 540 k-points): 37 s on 4 vCPUs (AMD EPYC).", "Together these used 16 vCPU-minutes."]}}